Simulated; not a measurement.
{"formula": "Sr2FeZrO6", "space_group": "Fm-3m", "property": "optical response and colour of a metal", "method": {"name": "r²SCAN+U (U = 2.5 eV on Fe)", "program": "dft", "known_error": "In our tests on 21 metals, its reflectance near 633 nm missed the measured one by 4 percentage points in the median, but by 19 to 28 in copper, TiN and AuAl₂, and in an earlier test by 38 in VN."}, "notes": ["The spectrum is that of independent particles, without local fields or spin–orbit coupling. The free electrons' damping isn't calculated, but taken as 0.1 eV. The transitions between bands are smeared by 0.1 eV, and their lifetimes, which would smooth peaks and dips, are left out.", "A reflectance is a flat surface's at normal incidence, and the colour is that of its mirror reflection in daylight. They and ε are means over polarisations. The film is free-standing and has that mean ε, and the sunlight is AM1.5G. The sphere is far smaller than the wavelength, and a value for a range is a mean over photon energy.", "These are the figures of the magnetic order that is given, and can change much with that order. The plasma energy and colour can be far off if the moments are false.", "The lowest plasmon is taken as the first energy at which ε₁ rises through zero with an ε₂ under 2, or under 5 if that zero is sharp. The strongest peak of energy loss can lie far higher.", "The remaining notes are on the crystal's structure and ground state.", "r²SCAN+U can choose the wrong magnetic order, or give one to a crystal that really has none."], "caution": "The crystal's structure or ground state is in some doubt; see the notes after the results.", "structure": {"cell": {"a": 7.987}, "sites": [["Sr", "8c", 0.25, 0.25, 0.25], ["Fe", "4a", 0, 0, 0], ["Zr", "4b", 0.5, 0.5, 0.5], ["O", "24e", 0.2422, 0, 0]], "relaxed_in": "r²SCAN+U (U = 2.5 eV on Fe)", "starting_structure": "a calculated one from the Materials Project"}, "values": {"unscreened_plasma_energy_of_free_electrons_eV": 2.63, "lowest_plasmon_eV": 1.4, "interband_onset_eV": null, "width_of_clear_window_above_plasmon_eV": 0.35, "reflectance_percent": {"450 nm": 12, "550 nm": 6, "633 nm": 7, "650 nm": 7}, "permittivity_at_633_nm": {"ε1": 2.3, "ε2": 1.3}, "interband_ε2": {"0.5 eV": 18, "0.75 eV": 9.7, "1 eV": 0.54, "1.25 eV": 0.15, "1.5 eV": 0.6, "2 eV": 1.2, "3 eV": 0.64, "5 eV": 1.6}, "colour_CIELAB": {"L*": 32, "a*": 6, "b*": -15, "C*": 17}, "sunlight_absorbed_by_an_opaque_piece_percent": 69, "daylight_through_a_10_nm_film_percent": 91, "width_of_hyperbolic_range_eV": null, "absorption_of_a_small_sphere_in_water_um2_per_um3": {"400 to 700 nm": 4.1, "700 to 1350 nm": 25}, "mean_interband_ε2_from_800_to_2500_nm": 4.7}, "ground_state": {"method": "r²SCAN+U", "program": "dft", "energy_above_hull_meV_per_atom": 53, "magnetic_order": "antiferromagnetic"}, "notes_on_the_results": {"notes": ["With the transitions between bands, the lowest plasmon lies at 1.40 eV, where the mean ε₁ rises through zero and ε₂, with the free electrons' part, is 0.69.", "Up to 8 eV, the mean ε₂ of the transitions between bands has local peaks of 1.2 at 1.9 eV, 4.5 at 3.8 eV and 6.1 at 6.8 eV. It is already over 1 at 0.3 eV, the lowest energy that is looked at, so no onset is given. But it falls under 1 higher up. Counting only energies below 5 eV, it stays there longest from 2.10 eV, and that stretch ends at 3.15 eV. It stays under 1 from the plasmon up to 1.75 eV, which is a clear window of 0.35 eV.", "Between 0.5 and 5 eV, a small sphere of it in water absorbs with its most prominent peak at 1.15 eV, where its cross-section for each volume is 223 μm² per μm³ and ε is −3.4 + 0.51i. The sphere's plasmon needs ε₁ near −3.5 and a small ε₂.", "The order of its spins splits polarisations that the structure makes alike, so its contrast between polarisations and any hyperbolic range may owe something to that order, and aren't given as values.", "The remaining notes are on the crystal's structure and ground state.", "The Fe ions lie on a symmetry axis and, by a rough count from the net moment, may have their d level partly filled, and no run started from a Jahn–Teller distortion that alternates from ion to ion. So r²SCAN+U could have missed a gap that needs such a distortion, or an order of the orbitals or charges.", "The crystal comes out as a metal with its U, which suits insulators: a U favours moments, and an order of charges or orbitals that would open a gap can be missed."]}, "run_times": {"this_property": ["r²SCAN+U single point with independent-particle optics (20 atoms, 512 k-points, 206 bands, k·p interpolation between the k-points, spin-polarised): 2.1 min on 16 vCPUs (AMD EPYC)."]}}